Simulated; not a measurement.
{"formula": "NiCl2", "space_group": "R-3m", "property": "relaxed structure and ground state", "method": {"name": "PBEsol", "program": "VASP 6.6.1", "in_general": "The crystal is relaxed with density functional theory in VASP, a plane-wave PAW code, using PBEsol, a GGA functional, with spin. DFT starts from a learned potential's guess (PET-MAD or PET-OMat) where that lies near the starting structure, and from the starting structure too where the guess goes far. A few collinear magnetic orders are tried wherever a moment survives, and the relaxation keeps the starting symmetry unless such an order lowers it. All this is at 0 K, for perfectly ordered crystals, without zero-point energy, spin–orbit coupling, a Hubbard U or long-range dispersion forces. VASP gives the energies, forces and stresses, and our own optimiser moves the atoms and the cell, with the stress corrected for the finite cutoff."}, "caution": "Some of these results are doubtful; see the notes after them.", "structure": {"cell": {"a": 3.421, "c": 18.115}, "sites": [["Ni", "3a", 0, 0, 0], ["Cl", "6c", 0, 0, 0.2622]], "relaxed_in": "PBEsol", "starting_structure": "a measured one from the Crystallography Open Database", "before_relaxation": {"space_group": "R-3m", "cell": {"a": 3.483, "c": 17.4}, "sites": [["Ni", "3a", 0, 0, 0], ["Cl", "6c", 0, 0, 0.2551]]}}, "values": {"volume_Å3_per_atom": 20.4, "density_g_per_cm3": 3.52, "formation_energy_eV_per_atom": -0.667, "band_gap_eV": 0.98, "least_direct_gap_eV": 1.19, "magnetic_order": "antiferromagnetic", "net_spin_moment_μB_per_formula_unit": 0.0, "largest_atomic_spin_moment_μB": 1.44}, "measured": ["Measured at an unlisted temperature: a = 3.483 Å and c = 17.400 Å (Ferrari et al., Acta Crystallographica 16, 846, 1963; COD 2310380). The relaxed volume is 0.4% larger. In the measured cell, the relaxed fractional coordinates put every atom within 0.13 Å of its measured place."], "notes_on_the_results": {"notes": ["Relaxed NiCl₂: space group R-3m, 3 atoms in the primitive cell, 20.40 Å³ per atom, 3.52 g/cm³", "Neighbours: Ni has 6 Cl at 2.36 Å [NiCl₆ octahedron, angles 87 to 93°]. Cl has 3 Ni at 2.36 Å. The shortest Ni–Ni distance is 3.42 Å.", "The strongest bonds, judged by their lengths, form layers, and the shortest contact between those is Cl–Cl at 3.99 Å.", "Formation energy: −0.667 eV per atom, from ferromagnetic fcc Ni (space group Fm-3m) and Cl₂ molecules.", "Magnetism: undecided, since the lowest states are too close to rank with confidence. One has a net moment of 2.0 μB per formula unit, and the results here are for another, which is antiferromagnetic, with no net moment. Spins are parallel out to 5.93 Å, and opposed in all of the Ni–Ni pairs at 6.35 Å and in none at 6.84 Å. The spins form alternating (001) layers, 6.0 Å apart. The moments within atomic spheres, whose radii are about 0.4 of each atom's shortest bond and so grow with it, are Ni ±1.44, Cl ±0.22 μB.", "This is the lowest state found from nine collinear starts. On the structure relaxed from parallel spins, rougher runs with fewer k-points give the states these energies in meV per Ni, by the share of Ni–Ni pairs that are opposed: this order (none at 3.42 Å and all at 6.47 Å), −1.9; none at 3.42 Å and half at 6.47 Å, −1.0; parallel, 0; 1/3 at 3.42 Å and 1/6 at 6.47 Å, +4.1. With each relaxed and with the full k-points, this state lies 2.3 meV per Ni below parallel spins. The gap depends on the order: in PBEsol and on the same k-points, the other state, with a net moment of 2.0 μB per formula unit, has a gap that is 0.06 eV narrower. In the rougher runs, an opposed order at +4.1 meV per Ni has a gap in PBEsol that is 0.15 eV wider than parallel spins'. The list leaves out further states, from +22 up.", "Band gap (PBEsol): 0.98 eV, indirect. The least direct gap is 1.19 eV. That is in the zone of the magnetic cell, which is twice as large as the crystal's primitive cell and folds its bands."]}, "run_times": {"this_calculation": ["VASP, PBEsol single point, 13 runs: from 8 s (3 atoms, 196 k-points, light settings) to 96 s (12 atoms, 64 k-points, spin-polarised, light settings) on 16 vCPUs, summing to 7.8 min.", "The learned potential PET-OMat, finite-difference Hessian to precondition DFT's relaxation, 4 runs: from 8 s to 13 s (both of those: 3 atoms) on 4 vCPUs (AMD EPYC), summing to 45 s.", "VASP, PBEsol relaxation, 4 runs (spin-polarised): from 79 s (3 atoms, 432 k-points, 3 steps) to 4.9 min (6 atoms, 196 k-points, 6 steps) on 16 vCPUs, summing to 9.9 min.", "VASP, PBEsol single point with band energies (6 atoms, 196 k-points, bands at 148 k-points, spin-polarised): 1.9 min on 16 vCPUs (AMD EPYC).", "Together these used 5.3 vCPU-hours."]}}